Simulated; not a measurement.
{"title": "On bare Cu₂O(111), SO₂Cl₂ hands one Cl to one Cu atom, while the rest of it bonds to an O atom", "sort": "barrier of a ligand's transfer to an oxide", "process": "A model of a step in thermal atomic layer etching. Materials and reagents are varied systematically, so this pair needn't be a known or workable etch.", "equation": "O* + SO₂Cl₂ → O–SO₂Cl* + Cl*", "notation": "A star marks what is bound to the surface. Each gas is the one written molecule, though some would condense or form dimers, as those of Al and Ga do strongly.", "surface": "bare Cu₂O(111). The reacting atom is one of the top Cu atoms, chosen for its low coordination. It starts with 1 O as neighbours. Only paths that hand the ligand to that atom were searched.", "series": [{"series": "On oxides, SO₂Cl₂ hands one Cl to a metal atom, while the rest of it bonds to an O atom", "what_changes": "the surface", "here": "bare Cu₂O(111)"}, {"series": "On bare Cu₂O(111), a reagent hands one Cl to one Cu atom, while the rest of it bonds to an O atom", "what_changes": "the reagent", "here": "SO₂Cl₂"}], "method": {"slab": "The slab was cut from the bulk crystal, with 4 trilayers, of which the lowest 2 are held. Its back is bare and relaxed. A search with a learned potential then led to a lower form of its top, which DFT confirmed and relaxed. For this record DFT relaxed all but the 48 held atoms of the slab's 96 (Cu₆₄O₃₂), in a periodic cell of 11.96 by 11.96 Å at 120° (1.24 nm²) that is 25 Å high.", "dft": "Plane-wave PAW DFT, with a cutoff of 540 eV (around which the plane waves fade out), the Γ point alone, Gaussian smearing of 0.02 eV and a dipole correction. Each gas is one molecule in a box, at the same cutoff. Structures were converged on r²SCAN+rVV10's own forces, to 0.03 eV/Å unless a doubt says otherwise, by our optimiser, in which a learned potential only chooses the next point. Each energy is then a single point with a search for lower electronic states, magnetic ones included. The values in HSE06-D3(BJ), rev-vdW-DF2 and RPBE are such single points on r²SCAN+rVV10's structures, and not those methods' own minima or saddles. RPBE has no dispersion term, so can put a state that dispersion binds, as it does a large adsorbed molecule, far too high. The values on a finer k-mesh are single points on the same structures.", "search": "Paths were searched with the potential PET-MAD (PET-MAD-S 1.6, learned from r²SCAN without spin), with D3(BJ) added. From 16 choices of reacting atoms it relaxed 240 poses with the bonds half made, tried to climb from 42 of them to saddles, and drove the bonds from 78 other starts, and found 37 paths, repeats included. The choices were of these sorts: S goes to a bridging O that isn't bonded to that Cu atom; S goes to a bridging O of the same Cu atom. One of the lowest paths was then tried in the DFT run that was kept. A path, or another reaction altogether, may exist.", "zero_point_terms": "They are harmonic, from the vibrations of 13 atoms at and around the reacting bonds, with all the others held.", "warnings": "The optimiser's points go through the program's interface for dynamics, which can warn of a trajectory's energy whenever the search jumps to an unrelated structure. A real change of electronic state at a given structure shows against its single point, and is then listed as a doubt."}, "known_errors": ["This sort of step hasn't been checked against measurements on surfaces.", "A search with twice the effort and another seed led DFT to a highest saddle or a product over 0.1 eV lower in 8 of 28 repeated cases (by up to 1.19 eV), and to another sort of outcome in 3. On bare oxides alone, it found a lower one in 4 of 7. A finer k-mesh changed 14 cases' energies by 0.003 eV on average (0.4% of their mean size), and by at most 0.01.", "Molecules and crystals passed our check of the changes between like cases, against measured or tabulated enthalpies, which include the vibrations that these energies lack. r²SCAN+rVV10's mean errors, with their shares of the enthalpies' mean size, were 0.17 eV (5%) for 19 sublimations of halides, 0.10 eV (9%) for 13 gaseous dimers and adducts, 0.31 eV (33%) for 9 gas reactions that each exchange two to four F for Cl (half of it from InF₃ alone) and 0.33 eV (35%) for 4 reactions that form gaseous acetylacetonates. In the first two groups its values mostly lie above the enthalpies. On r²SCAN+rVV10's structures the four shares were 4, 8, 50 and 52% in HSE06-D3(BJ); 11, 10, 39 and 46% in rev-vdW-DF2; 43, 42, 41 and 53% in RPBE; 4, 5, 35 and 24% in ωB97M-V.", "Energies are electronic ones, extrapolated to no smearing, with no zero-point, thermal or entropy terms and no spin–orbit coupling. They hold for this slab and coverage, and the slab's size wasn't varied for this case.", "Products in which the halogen has also taken the site of one of the surface's O weren't sought, so the series leave out the few that turned up. "], "doubts": ["This is the stoichiometric face, whose singly bonded Cu atoms move easily. A face without them may be more stable, and wasn't tried.", "Some of these results are doubtful; see the notes after them."], "reacting_bonds": {"where_the_product's_search_began": "S goes to a bridging O that isn't bonded to that Cu atom", "bonds_to_form": ["Cl100–Cu80", "S97–O95"], "bonds_to_break": ["S97–Cl100"]}, "outcome": "No path for this step was found, so the barrier is unknown. The search ended thus: “It reacted in another way first.” The product is the lowest that a separate search with the potential found, relaxed by DFT.", "values": [{"quantity": "barrier", "definition": "No path was found.", "eV": null}, {"quantity": "reaction energy", "definition": "The energy of the surface after the step less that of the reactants apart. It's negative where the step releases energy.", "eV": {"r²SCAN+rVV10": -2.98, "HSE06-D3(BJ)": -2.82, "rev-vdW-DF2": -2.41, "RPBE": -1.53, "r²SCAN+rVV10 on a finer k-mesh": -2.99}, "agreement": "The slab's 3 methods with dispersion agree on the sign, and span 0.57 eV, or 19% of r²SCAN+rVV10's value. RPBE, without dispersion, has the same sign as r²SCAN+rVV10.", "zero_point_term_to_add_eV": {"r²SCAN+rVV10": 0.02}}], "states": {"about": "All of these are r²SCAN+rVV10's, unless a key names another method. An atom's number is its place in the cell, and a bonded neighbour is any atom within about 1.3 times the sum of the covalent radii, which at a saddle can be a mere contact. Energies count from the surface before the step, with any arriving gas far away. Stiff vibrations are the harmonic ones above 1300 cm⁻¹, of the atoms around the reacting bonds alone. A slab's gap and edges are those of the whole thin slab at its k-points, surface states and underside included, so they aren't the material's own. Where a molecule has no bound empty level, its LUMO is a state of its box. The dipole is the whole cell's, and is positive where its positive end is on top.", "in_order": [{"state": "the surface before the step", "is": "a minimum", "bonded_neighbours_Å": {"Cu80": "O72 1.89, Cu81 2.40, Cu87 2.43, Cu61 2.48, Cu90 2.52", "O95": "Cu92 1.80, Cu87 1.80, Cu83 1.81"}, "bader_charges_e": {"Cu80": 0.33, "O95": -1.07}, "gap_eV": {"r²SCAN+rVV10": 0.86, "HSE06-D3(BJ)": 2.01}, "band_edges_from_the_vacuum_eV": {"r²SCAN+rVV10": {"highest_filled": -5.03, "lowest_empty": -4.17}, "HSE06-D3(BJ)": {"highest_filled": -5.62, "lowest_empty": -3.61}}, "dipole_e_Å": 0.13}, {"state": "the arriving gas", "is": "a molecule of SO₂Cl₂", "lengths_Å": {"S97–Cl100": 2.03}, "stiff_vibrations_per_cm": [1442], "bonded_neighbours_Å": {"S97": "O99 1.42, O98 1.42, Cl101 2.03, Cl100 2.03", "Cl100": "S97 2.03"}, "bader_charges_e": {"S97": 2.97, "Cl100": -0.21}, "homo_lumo_gap_eV": {"r²SCAN+rVV10": 4.77, "HSE06-D3(BJ)": 5.97}}, {"state": "the surface after the step", "is": "a minimum", "energy_eV": -2.98, "lengths_Å": {"Cl100–Cu80": 2.1, "S97–O95": 1.45, "S97–Cl100": 3.86}, "bonded_neighbours_Å": {"Cu80": "O72 1.84, Cl100 2.10, Cu87 2.47, Cu92 2.64, Cu59 2.66", "O95": "S97 1.45", "S97": "O95 1.45, O99 1.46, O98 1.49, Cl101 2.01", "Cl100": "Cu80 2.10, Cu87 2.46"}, "bader_charges_e": {"Cu80": 0.56, "O95": -1.36, "S97": 3.5, "Cl100": -0.51, "sum over the atoms from the gas": 0.1}, "gap_eV": {"r²SCAN+rVV10": 0.21, "HSE06-D3(BJ)": 0.8}, "band_edges_from_the_vacuum_eV": {"r²SCAN+rVV10": {"highest_filled": -5.36, "lowest_empty": -5.15}, "HSE06-D3(BJ)": {"highest_filled": -5.92, "lowest_empty": -5.12}}, "dipole_e_Å": -0.17, "other_bonds_since_the_reactants": "Cu59–Cu87, Cu63–Cu92, Cu78–Cu85, Cu78–Cu90, Cu78–O98, Cu80–Cu92, Cu83–O99, Cu87–Cu92 and 1 more formed, and Cu61–Cu80, Cu78–Cu86, Cu78–Cu92, Cu80–Cu81, Cu80–Cu90, Cu83–O95, Cu87–O95 and Cu92–O95 parted"}]}, "structures": {"about": "Positions in Å of the reacting groups and the atoms that hold them, with the vacuum along +z. The minima and saddles are r²SCAN+rVV10's. The slab is periodic in its plane, so two bonded atoms may be printed a cell apart.", "the surface before the step": "Cu59 4.17 4.85 11.39; Cu61 1.25 4.76 11.30; O72 2.68 5.70 12.08; Cu78 7.58 5.72 13.50; Cu80 2.26 4.59 13.55; Cu81 1.13 2.50 13.93; Cu83 6.71 3.37 13.86; Cu87 3.98 2.90 13.88; Cu90 -0.21 4.98 13.88; Cu92 5.22 5.78 13.93; O95 5.18 4.08 14.51", "the surface after the step": "Cu59 4.17 4.83 11.50; Cu61 1.18 4.63 11.41; O72 2.59 5.67 12.03; Cu78 8.84 5.21 13.86; Cu80 2.91 5.26 13.79; Cu81 1.28 2.58 13.73; Cu83 6.80 3.26 13.59; Cu87 4.34 3.26 13.60; Cu90 -0.31 4.96 13.77; Cu92 5.53 5.40 13.61; O95 6.38 5.73 15.68; S97 7.28 4.67 16.08; O98 8.70 4.95 15.73; O99 6.86 3.33 15.69; Cl100 3.46 4.37 15.61; Cl101 7.30 4.66 18.09"}, "notes_on_the_results": {"doubts": ["One of the potential's lowest adsorbed complexes reacted as DFT relaxed it, by this step or another, so there may be a way with no barrier.", "In the surface after the step the slab's own bonds Cu83–O95 and Cu87–O95 have also parted, and its energy includes that rebuilding."]}, "run_times": ["search for a molecule's low forms with the learned potential OrbMol-v2 (5 atoms): 14 s on 8 vCPUs (AMD EPYC).", "search for the step's paths with the learned potential PET-MAD and D3(BJ), 2 runs (101 atoms): 7,682 to 8,087 s each on 16 vCPUs (AMD EPYC).", "r²SCAN+rVV10 relaxation, with the learned potential PET-MAD choosing the steps, 12 runs (96 to 101 atoms): 41 to 1,095 s each on 16 vCPUs (AMD EPYC, Intel Xeon).", "r²SCAN+rVV10 single point, with a search for lower electronic states, 16 runs (96 to 101 atoms): 81 to 845 s each on 16 vCPUs (AMD EPYC, Intel Xeon).", "r²SCAN+rVV10 relaxation of a molecule in the DFT code, with the learned potential PET-MAD choosing the steps (5 atoms): 28 s on 8 vCPUs (AMD EPYC).", "r²SCAN+rVV10 single point of a molecule in the DFT code, with a search for lower electronic states, 2 runs (5 atoms): 18 to 22 s each on 8 vCPUs (AMD EPYC).", "r²SCAN+rVV10 search for saddles and their ends in the DFT code, with the learned potential PET-MAD choosing the steps, 2 runs (101 atoms): 957 to 5,319 s each on 16 vCPUs (AMD EPYC).", "search for the lowest product with the learned potential PET-MAD and D3(BJ) (101 atoms): 526 s on 16 vCPUs (AMD EPYC).", "rev-vdW-DF2 single point of a molecule in the DFT code, with a search for lower electronic states (5 atoms): 23 s on 8 vCPUs (AMD EPYC).", "RPBE single point of a molecule in the DFT code, with a search for lower electronic states (5 atoms): 12 s on 8 vCPUs (AMD EPYC).", "HSE06-D3(BJ) single point of a molecule in the DFT code, with a search for lower electronic states (5 atoms): 20 s on 8 vCPUs (AMD EPYC).", "rev-vdW-DF2 single point, with a search for lower electronic states, 4 runs (96 to 101 atoms): 112 to 275 s each on 16 vCPUs (AMD EPYC, Intel Xeon).", "RPBE single point, with a search for lower electronic states, 4 runs (96 to 101 atoms): 33 to 125 s each on 16 vCPUs (AMD EPYC).", "HSE06-D3(BJ) single point, with a search for lower electronic states, 2 runs (96 to 101 atoms): 18 to 26 s each on one H200.", "r²SCAN+rVV10 force constants by finite differences in the DFT code, 4 runs (96 to 101 atoms): 364 to 2,798 s each on 16 vCPUs (AMD EPYC, Intel Xeon).", "r²SCAN+rVV10 force constants by finite differences in the DFT code (5 atoms): 74 s on 8 vCPUs (AMD EPYC).", "HSE06-D3(BJ) single point, with a search for lower electronic states, 2 runs (96 to 101 atoms): 556 to 709 s each on 16 vCPUs (AMD EPYC)."]}